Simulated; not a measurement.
{"formula": "RbAlP2Se7", "space_group": "C2", "property": "electric field gradients and quadrupole couplings", "method": {"name": "r²SCAN+rVV10", "program": "dft", "known_error": "In our tests on 74 crystals, 83 quadrupole couplings of various elements lay typically 10% from the measured ones, and within 25% four times in five, though small ones can be far off."}, "notes": ["The gradients are for atoms at rest. Vzz is the tensor's principal value of largest size. A coupling is the size of eQVzz/h, for the isotope's tabulated quadrupole moment Q (Stone, IAEA, INDC(NDS)-0833, 2021). A site's number counts its element's sites in the structure's order.", "The remaining notes are on the crystal's structure and ground state.", "The gap in r²SCAN+rVV10 is typically 20 to 30% too narrow, by our tests."], "structure": {"cell": {"a": 9.072, "b": 10.145, "c": 6.696, "beta": 97.78}, "sites": [["Rb", "2a", 0, 0, 0], ["Al", "2b", 0, 0.5873, 0.5], ["P", "4c", 0.2022, 0.2397, 0.5765], ["Se", "2b", 0, 0.1032, 0.5], ["Se", "4c", 0.1454, 0.417, 0.7337], ["Se", "4c", 0.1573, 0.6106, 0.2154], ["Se", "4c", 0.1797, 0.7594, 0.6855]], "relaxed_in": "r²SCAN+rVV10", "starting_structure": "a calculated one from the Open Quantum Materials Database"}, "values": {"sites": {"Rb": {"Vzz_1e21_V_per_m2": 3.53, "asymmetry": 0.61, "isotope": "87Rb", "quadrupole_coupling_size_MHz": 11.4, "highest_NQR_line_MHz": 6.04}, "Al": {"Vzz_1e21_V_per_m2": -0.65, "asymmetry": 0.38, "Vzz_axis": "at 28° to its shortest bond (to Se)", "isotope": "27Al", "quadrupole_coupling_size_MHz": 2.31, "highest_NQR_line_MHz": 0.674}, "P": {"Vzz_1e21_V_per_m2": 2.56, "asymmetry": 0.12}, "Se1": {"Vzz_1e21_V_per_m2": -48.8, "asymmetry": 0.46}, "Se2": {"Vzz_1e21_V_per_m2": 46.6, "asymmetry": 0.39}, "Se3": {"Vzz_1e21_V_per_m2": 45.0, "asymmetry": 0.37}, "Se4": {"Vzz_1e21_V_per_m2": 47.1, "asymmetry": 0.37}}}, "ground_state": {"method": "r²SCAN+rVV10", "program": "dft", "energy_above_hull_meV_per_atom": 2, "magnetic_order": "none"}, "notes_on_the_results": {"notes": ["By Löwdin's projections, Al's p orbital along the axis of Vzz holds 0.59 electrons, and the two across it 0.58 each on average. These counts move charge from anions to cations, so they compare only between sites with like neighbours, and to about 0.03 electron. In our tests an imbalance of under 0.2 electron followed the gradient poorly."]}, "run_times": {"this_property": ["r²SCAN+rVV10 single point with electric field gradients (11 atoms, 128 k-points): 15 s on 16 vCPUs (Intel Xeon).", "r²SCAN+rVV10 single point (11 atoms, 128 k-points): 18 s on 16 vCPUs (Intel Xeon).", "Together these used 8.8 vCPU-minutes."]}}